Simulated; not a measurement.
{"formula": "CoS2", "space_group": "Pa-3", "property": "the elastic constants, and the bulk, shear and Young's moduli", "method": {"name": "small strains, starting from the crystal as relaxed in revTPSS", "program": "VASP 6.6.1", "run_in": "revTPSS", "as_run": ["VASP strained the relaxed crystal, in revTPSS."], "in_general": "The cell is strained slightly along each independent direction, its atoms are relaxed, and the elastic constants are read from the stresses, in the ground state's own method and magnetic order. The moduli are Hill's means for a dense polycrystal at 0 K. They say how a perfect crystal gives at first, and nothing of when it yields or breaks. Our DFT code, VASP or ABINIT gives the forces and stresses, and our own scripts fit the constants to them. Outside our DFT code they also relax the atoms, and they correct VASP's stress for its cutoff.", "caveats": ["The ground state's runs didn't search the filling of the open d or f shell, so a state of lower energy, perhaps with a gap, may have been missed."]}, "notes": ["VASP strained the relaxed crystal, in revTPSS."], "caution": "Some of these results are doubtful; see the notes after them.", "structure": {"cell": {"a": 5.474}, "sites": [["Co", "4a", 0, 0, 0], ["S", "8c", 0.3874, 0.3874, 0.3874]], "relaxed_in": "revTPSS", "starting_structure": "a measured one from the Crystallography Open Database"}, "values": {"bulk_modulus_in_GPa": null, "shear_modulus_in_GPa": null, "Young's_modulus_in_GPa": null}, "notes_on_the_results": {"notes": ["Stiffness: no reliable result. A strained cell lies 1.8 meV per atom lower than it would if its stress were linear in the strain, so the stresses give no reliable elastic constants. That can happen where a strain lets an open shell's orbitals or spins settle into another state, or where the crystal is near an instability.", "A linear fit to the stresses all the same gives, in GPa, C₁₁ = 222, C₁₂ = 68.5, C₄₄ = 76.7 (atoms relaxed under strains of about 2%). Hill's mean of those gives a bulk modulus of 120 GPa and a shear modulus of 76.6 GPa. These numbers may be far off, and don't count as results."]}, "run_times": {"this_calculation": ["The learned potential PET-OMat, finite-difference Hessian to precondition DFT's relaxation, 3 runs (12 atoms): 11 to 12 s each on 4 vCPUs (AMD EPYC), summing to 35 s.", "VASP, revTPSS relaxation in a fixed cell for the elastic constants, 3 runs (12 atoms, 11×11×11 k-mesh, spin-polarised): from 15 min (2 steps) to 43 min (3 steps) on 32 vCPUs, summing to 98 min.", "Together these used 52 vCPU-hours."]}}